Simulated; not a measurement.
{"formula": "Mg2ScCl6", "space_group": "P-1", "property": "effective masses", "method": {"name": "r²SCAN+rVV10 without spin–orbit coupling or phonons, as the bare bands' conductivity masses, averaged over each edge's carriers at 300 K", "program": "The DFT code and BoltzTraP2 26.3.1"}, "notes": ["A carrier's mass is the harmonic mean over directions.", "The distance to the next band is the least at one k-point, among the states within 0.1 eV of the edge.", "A density-of-states mass is that of one band with both spins which would hold as many carriers.", "The moments are held in their order, which a real crystal may have lost at 300 K. Another order, even of nearly the same energy, can halve or double a heavy mass.", "Values are capped at 50 mₑ. A heavier mass is only rough, and the interpolation's noise can make it far too light.", "Coordinates of k are in the reciprocal axes of the conventional cell.", "The remaining notes are on the crystal's structure and ground state.", "Without a U, the gap in r²SCAN+rVV10 of a compound with moments on an open d shell can be several times too narrow.", "r²SCAN+rVV10 can choose the wrong magnetic order, or give one to a crystal that really has none."], "caution": "Some of these results are doubtful; see the notes after them.", "values": {"electron_mass_mₑ": 8.8, "electron_masses_by_direction_mₑ": {"along b": 3.3, "at 14° from [10−1]": 34, "at 24° from [101]": "over 50"}, "electron_mass_within_layers_mₑ": 6.0, "electron_density_of_states_mass_mₑ": 7.8, "effective_density_of_conduction_states_at_300_K_per_cm3": 5.5e+20, "conduction_bottom_at": "zone-boundary point k = (0.5, 0, 0)", "distance_to_the_next_conduction_band_of_its_spin_eV": 0.11, "distance_to_the_conduction_bottom_of_the_other_spin_eV": 0.11, "hole_mass_mₑ": 9.6, "hole_masses_by_direction_mₑ": {"at 26° from [1−1−1]": 5.4, "at 15° from [11−1]": 9.0, "at 19° from a": "over 50"}, "hole_mass_within_layers_mₑ": 6.9, "hole_density_of_states_mass_mₑ": 5.2, "effective_density_of_valence_states_at_300_K_per_cm3": 3e+20, "valence_top_at": "zone-boundary point k = (0, 0.5, 0)", "distance_to_the_next_valence_band_of_its_spin_eV": 0.45, "distance_to_the_valence_top_of_the_other_spin_eV": "over 3"}, "structure": {"cell": {"a": 7.046, "b": 7.14, "c": 8.611, "alpha": 89.58, "beta": 77.06, "gamma": 74.82}, "sites": [["Mg", "2i", 0.1567, 0.0875, 0.3391], ["Mg", "2i", 0.1653, 0.5825, 0.3299], ["Sc", "2i", 0.4987, 0.7874, 0.0002], ["Cl", "2i", 0.0987, 0.1004, 0.636], ["Cl", "2i", 0.1018, 0.5955, 0.6319], ["Cl", "2i", 0.1913, 0.0817, 0.0432], ["Cl", "2i", 0.24, 0.5658, 0.0328], ["Cl", "2i", 0.4219, 0.7721, 0.3092], ["Cl", "2i", 0.4238, 0.2632, 0.3089]], "relaxed_in": "r²SCAN+rVV10", "starting_structure": "a calculated one from the Alexandria database"}, "ground_state": {"method": "r²SCAN+rVV10", "program": "dft", "energy_above_hull_meV_per_atom": 25, "magnetic_order": "ferromagnetic", "kind_of_order_is_decided_in_this_method": false}, "notes_on_the_results": {"notes": ["Electrons, whose edge lies at the zone-boundary point k = (0.5, 0, 0): 3.27 mₑ along b, 33.7 at 14° from [10−1] and 230 at 24° from [101], with a harmonic mean of 8.82. Within the layers the mass runs from 3.27 mₑ along b to 34.4 at 10° from [10−1], with a harmonic mean of 5.97. Their density-of-states mass, that of one band with both spins which would hold as many carriers as all their valleys do, is 7.84 mₑ. At the edge's own wavevector, the next band of its spin lies 0.35 eV higher. Among the states within 0.1 eV of the edge, that vertical distance falls to about 0.11 eV. The other spin's edge lies about 0.11 eV higher.", "Holes, whose edge lies at the zone-boundary point k = (0, 0.5, 0): 5.41 mₑ at 26° from [1−1−1], 9.00 at 15° from [11−1] and 56 at 19° from a, with a harmonic mean of 9.56. Within the layers the mass runs from 5.46 mₑ at 26° from the normal to the ac plane to 9.44 at 9° from [11−1], with a harmonic mean of 6.92. Their density-of-states mass, that of one band with both spins which would hold as many carriers as all their valleys do, is 5.23 mₑ. At the edge's own wavevector, the next band of its spin lies 0.54 eV lower. Among the states within 0.1 eV of the edge, that vertical distance falls to about 0.45 eV. The other spin's edge lies about 4.37 eV lower.", "HSE06 puts the conduction bottom at zone-boundary point k = (0, 0.5, −0.5), so the electrons' masses may differ from these.", "The gap of these bands, 0.92 eV, is well under HSE06's, 1.59, so their edges may be other states than the real ones, or have other shapes.", "The remaining notes are on the crystal's structure and ground state.", "The crystal's relaxation began in space group C2/m with 9 atoms in the primitive cell, and didn't keep that symmetry.", "The magnetic order is undecided, since the lowest states are too close to rank with confidence."], "on_the_method": {"known_error": "We have no test on magnets or on bands as narrow as its electrons' and holes', whose masses depend strongly on the functional, and whose real carriers often hop as small polarons."}}, "run_times": {"this_property": ["r²SCAN+rVV10 single point with band energies, 5 runs (18 atoms, 120 k-points, spin-polarised): from 39 s (bands at 1 k-point) to 73 s (bands at 305 k-points) on 16 vCPUs, summing to 4.8 min.", "BoltzTraP2, band interpolation and Boltzmann transport (18 atoms, 7 bands, 336 irreducible k-points): 5 s on 4 vCPUs (AMD EPYC).", "Together these used 77 vCPU-minutes."]}}